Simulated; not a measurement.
{"formula": "Yb2Pt", "space_group": "Pnma", "property": "electric field gradients and quadrupole couplings", "method": {"name": "r²SCAN", "program": "dft", "known_error": "These runs use's own PAW data, which differ from the ground state's."}, "notes": ["The gradients are for atoms at rest. Vzz is the tensor's principal value of largest size. A site's number counts its element's sites in the structure's order.", "Spin–orbit coupling is left out, which can move the gradients at and beside Yb and Pt. In our tests it moved some heavy elements' by next to nothing, and Bi's in Bi₂Se₃ by over half.", "We haven't compared a gradient at Pt with measurement, so the known error doesn't cover it.", "The remaining notes are on the crystal's structure and ground state.", "r²SCAN binds trivalent Yb too weakly, by about 0.6 eV for each Yb atom beyond its usual error, and divalent YbCl₂ by 0.4, in our tests against measurement. It also puts Yb's filled 4f levels too high, which narrows the gap of a compound of divalent Yb or closes it."], "caution": "Some of these results are doubtful; see the notes after them.", "values": {"sites": {"Yb1": {"Vzz_1e21_V_per_m2": null}, "Yb2": {"Vzz_1e21_V_per_m2": null}, "Pt": {"Vzz_1e21_V_per_m2": -11.2, "asymmetry": 0.18, "Vzz_axis": "at 79° to its shortest bond (to Yb)"}}}, "structure": {"cell": {"a": 7.504, "b": 4.369, "c": 8.92}, "sites": [["Yb", "4c", 0.0236, 0.25, 0.1674], ["Yb", "4c", 0.1447, 0.25, 0.5694], ["Pt", "4c", 0.2555, 0.25, 0.8801]], "relaxed_in": "r²SCAN", "starting_structure": "a calculated one from the Materials Project"}, "ground_state": {"method": "r²SCAN", "program": "dft", "energy_above_hull_meV_per_atom": 0, "magnetic_order": "none"}, "notes_on_the_results": {"notes": ["In 10²¹ V/m², Vzz comes out as +6.36 (asymmetry 0.28) at Yb1 and −7.88 (asymmetry 0.39) at Yb2. That isn't given as a value, since the f shell may be partly filled, and this calculation can't be relied on for which of its orbitals are filled.", "By Löwdin's projections in the DFT code, Pt's d orbitals hold 9.04 electrons, and dxy + dx²−y² − (dxz + dyz)/2 − dz² is −0.01, with z along the axis of Vzz. These counts move charge from anions to cations, so they compare only between sites with like neighbours, and to about 0.03 electron. A positive imbalance makes Vzz more positive, but uneven p orbitals, which aren't counted, often outweigh it.", "The gradient at Pt is what is left of large parts that cancel."]}, "run_times": {"this_property": ["r²SCAN single point with electric field gradients (12 atoms, 600 k-points): 4.0 min on 4 vCPUs (Intel Xeon).", "r²SCAN single point with electric field gradients on a coarser k-mesh as a check (12 atoms, 320 k-points): 1.8 min on 4 vCPUs (Intel Xeon).", "r²SCAN single point (12 atoms, 320 k-points): 36 s on 16 vCPUs (AMD EPYC).", "Together these used 33 vCPU-minutes."]}}